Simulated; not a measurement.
{"formula": "C8H4Cu3IN8", "space_group": "C2/m", "property": "orbital make-up of the electronic states", "method": {"name": "r²SCAN+rVV10, with Löwdin's projections of the states", "program": "our DFT code", "known_error": "In our tests on 61 crystals, our DFT code and VASP agreed within 0.05 eV on a centre and 1 point on a share nine times in ten, but another choice of orbitals often changes a share by 10 to 60% of itself, and typically moves a centre by 0.1 eV, or by 0.3 for an early metal's d and 0.7 for a metal's p."}, "notes": ["Our DFT code projects the states on free atoms' orbitals, made orthogonal by Löwdin's method, and our own script averages over energy, so counts and shares are approximate.", "A shell's centre is the mean energy of the middle 80% of its filled states, over all its element's atoms, and its marks are the means around their 10% and 90% points. Its count includes its share of the bonds, so a formally empty shell has one too.", "Energies are from the valence-band top, and states are counted down to −12 eV. A shell may have gaps between its marks, so its centre is a mean and needn't be a level. Weight in a distant band can pull a mark far out, and the centre too.", "The shares of the highest filled and the lowest empty state are means over any states that are degenerate with them. Those within 0.3 eV can differ, since a flatter band nearby can outweigh that state.", "The rest of the states lies in shells that aren't named, such as most elements' outer s, or in no orbital, as between the atoms. Most metals' empty p shells aren't projected on, so their neighbours' counts and shares take in part of that weight.", "These states are calculated without spin–orbit coupling, which would split I 5p.", "The remaining notes are on the crystal's structure and ground state.", "r²SCAN binds monovalent Cu in halides too weakly against divalent Cu and the metal, by 0.3 to 0.5 eV for each Cu atom in our tests against measurement. So it makes the real CuCl, CuBr and CuI unstable, and halides with less Cu too stable.", "r²SCAN+rVV10 puts Cu's and Ag's filled d levels too high, so such a compound's gap is typically 0.6 to 1.1 eV too narrow, and can close."], "caution": "Some of these results are doubtful; see the notes after them.", "values": {"filled_shells": {"Cu 3d": {"electrons_per_atom": 9.7, "centre_eV": -1.41, "lower_mark_eV": -3.1, "upper_mark_eV": -0.5}, "C 2p": {"electrons_per_atom": 2.5, "centre_eV": -5.92, "lower_mark_eV": -10.1, "upper_mark_eV": -2.3}, "N 2p": {"electrons_per_atom": 3.0, "centre_eV": -5.82, "lower_mark_eV": -9.5, "upper_mark_eV": -2.9}, "H 1s": {"electrons_per_atom": 0.7, "centre_eV": -6.9, "lower_mark_eV": -10.5, "upper_mark_eV": -4.6}, "I 5p": {"electrons_per_atom": 5.5, "centre_eV": -3.05, "lower_mark_eV": -4.8, "upper_mark_eV": -0.3}}, "shares_within_0.3_eV_of_the_valence_band_top_percent": {"Cu 3d": 64, "I 5p": 23, "N 2p": 7, "C 2p": 1, "the rest": 5}, "shares_within_0.3_eV_of_the_conduction_band_bottom_percent": {"C 2p": 51, "N 2p": 39, "Cu 3d": 2, "the rest": 8}, "shares_of_the_highest_filled_state_percent": {"Cu 3d": 62, "I 5p": 21, "N 2p": 11, "C 2p": 2, "the rest": 5}, "shares_of_the_lowest_empty_state_percent": {"N 2p": 75, "C 2p": 7, "Cu 3d": 2, "H 1s": 2, "the rest": 14}}, "structure": {"cell": {"a": 13.425, "b": 12.619, "c": 7.845, "beta": 124.62}, "sites": [["Cu", "4g", 0, 0.1355, 0], ["Cu", "4h", 0, 0.1899, 0.5], ["Cu", "4i", 0.206, 0, 0.8038], ["C", "4i", 0.2736, 0, 0.2866], ["C", "4i", 0.4579, 0, 0.7073], ["C", "8j", 0.088, 0.4046, 0.397], ["C", "8j", 0.1808, 0.4043, 0.6084], ["C", "8j", 0.2306, 0.3051, 0.7196], ["N", "8j", 0.1467, 0.3137, 0.0657], ["N", "8j", 0.1535, 0.2126, 0.1229], ["N", "8j", 0.1665, 0.2163, 0.6802], ["N", "8j", 0.2461, 0.144, 0.8162], ["H", "4i", 0.2029, 0, 0.1221], ["H", "4i", 0.4713, 0, 0.1283], ["H", "8j", 0.0529, 0.3307, 0.3121], ["I", "4i", 0.0222, 0, 0.2843]], "relaxed_in": "r²SCAN+rVV10", "starting_structure": "a measured one from the Crystallography Open Database"}, "ground_state": {"method": "r²SCAN+rVV10", "program": "our DFT code", "energy_above_hull_meV_per_atom": 272, "magnetic_order": "none"}, "notes_on_the_results": {"notes": ["What a shell has below the lowest energy that is counted, as in the 2s bands of N, O and F, is left out, so its count can be short. That limit may run through a band here, so the marks and centres of C 2p and H 1s may depend on it."]}, "run_times": {"this_property": ["Our DFT code, r²SCAN+rVV10 single point with density of states (48 atoms, 36 k-points, 441-point k-mesh for the density of states): 1.9 min on 16 vCPUs (AMD EPYC)."]}}